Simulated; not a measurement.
{"material": "amorphous Hf₈₅La₁₅ oxide", "family": "amorphous high-κ oxides", "design": {"base": "Hf", "second": "La", "second_percent": 15, "third": null, "third_percent": 0, "fourth": null, "fourth_percent": 0, "nitrogen": 0}, "nominal_atomic_percent": {"Hf": 29.06, "La": 5.13, "O": 65.81}, "method": "One cell of this glass, which learned potentials quenched from the melt and DFT then relaxed. One cell's values scatter about the glass's. Springs kept the hot anions from pairing. So fast a quench leaves more disorder than a real glass has, and the composition may really crystallise or unmix. VASP then calculated the cells in r²SCAN+rVV10 at one k-point, without spin. A cell counts as relaxed if no force is over 0.15 eV/Å. A learned potential proposes how the ions follow a strain or a field, and directions in which it slides are pinned. That can leave one cell's modulus a fifth too high. The moduli are Voigt's averages, an upper bound. Neighbours are counted within 1.32 times the cation's usual distance to its three nearest anions, and their means are over the cations. The mean bond length averages each kind of bond's median. The formation energy is from the elements' crystals and molecules, whose runs had their own cutoff and k-meshes, with no correction. The electrons' responses are plain r²SCAN's. The spectrum is of independent electrons on a finer mesh, with the empty bands raised by HSE06's shift. Tauc's line is fitted where α is 30,000 to 200,000 per cm, and no gap is given where it ends well below the cells' lowest transitions. The index is at 633 nm, from ε∞ in a finite field, with that spectrum's dispersion.", "check_against_measurements": {"summary": "Against measurements on dense films and bulk glasses of oxides and oxynitrides, this method's mean error, and its root-mean-square error in a change, were: density 1% low and 5% (45 cases); Young's modulus 18% low and 21% (29 cases); index 1% high and 3% (34 cases); dielectric constant κ 3% low and 37% (76 cases); Tauc gap 13% low and 23% (31 cases, and 1 with no value). Over amorphous materials of all sorts, they were 1% high and 2% for 50 bond lengths, and 1% high and 13% for 53 coordination numbers. No formation energy or thermal conductivity was compared.", "properties": {"density": {"bar": "met", "least_change_taken_as_resolved": "12%"}, "Young's modulus": {"bar": "missed, with an error in a change of 21% (23% among films), against a bar of 11% and 64% for predicting no change", "least_change_taken_as_resolved": "26%"}, "refractive index": {"bar": "missed, with an error in a change of 4.1% among films, against a bar of 3.5% and 19% for predicting no change", "least_change_taken_as_resolved": "7%"}, "dielectric constant κ": {"bar": "missed, with an error in a change of 37% (45% among films), against a bar of 15% and 90% for predicting no change", "least_change_taken_as_resolved": "57%"}, "Tauc gap": {"bar": "missed, with an error in a change of 23%, against a bar of 9% and 39% for predicting no change", "least_change_taken_as_resolved": "26%"}, "mean bond length": {"bar": "missed, with an error in a change of 2.7% among films, against a bar of 2% and 22% for predicting no change", "least_change_taken_as_resolved": "4%"}, "mean coordination number": {"bar": "missed, with an error in a change of 13% (15% among films), against a bar of 10% and 69% for predicting no change", "least_change_taken_as_resolved": "17%"}}}, "atoms_in_the_cell": {"Hf": 29, "La": 4, "O": 64}, "density_g_per_cm3": 8.72, "youngs_modulus_gpa": 140.618, "mean_coordination": 6.182, "mean_bond_length_angstrom": 2.136, "formation_energy_ev_per_atom": -3.737, "static_dielectric_constant": 16.688, "refractive_index": 2.051, "tauc_gap_ev": 5.649, "bulk_modulus_gpa": 108.645, "shear_modulus_gpa": 54.745, "electronic_dielectric_constant": 4.089, "hse06_gap_between_levels_at_gamma_ev": 5.489, "failures": [], "structure_from_the_learned_potential": {"cubic_cell_side_angstrom": 10.919, "positions_angstrom": {"Hf": [[9.772, 0.315, 8.119], [1.135, 4.571, 0.494], [9.667, 7.941, 8.741], [0.359, 6.779, 4.295], [5.101, 10.19, 0.134], [8.559, 7.82, 5.472], [3.62, 5.971, 10.175], [0.641, 9.447, 6.048], [4.276, 5.027, 6.905], [1.665, 2.222, 2.808], [10.306, 1.838, 0.501], [8.322, 9.577, 0.315], [3.633, 8.121, 6.183], [0.419, 7.761, 0.903], [2.56, 9.392, 2.865], [1.089, 5.219, 7.61], [6.786, 6.791, 0.218], [8.758, 4.772, 9.476], [6.912, 2.367, 7.349], [4.503, 1.453, 4.247], [10.212, 3.736, 5.274], [10.055, 10.284, 3.277], [7.474, 10.919, 5.163], [8.967, 4.858, 2.079], [1.642, 2.083, 6.665], [6.69, 4.509, 4.747], [6.124, 7.898, 8.234], [4.266, 0.277, 7.456], [5.908, 9.02, 2.996]], "La": [[1.69, 10.084, 9.576], [7.04, 1.737, 1.926], [3.759, 2.56, 10.019], [3.653, 5.215, 2.693]], "O": [[9.436, 9.965, 5.354], [2.625, 3.862, 6.894], [7.749, 6.079, 5.419], [5.142, 9.39, 7.103], [5.423, 1.622, 8.474], [7.199, 6.295, 9.096], [8.94, 7.636, 10.617], [1.726, 9.453, 1.018], [5.2, 6.877, 6.777], [3.333, 4.25, 0.569], [8.667, 0.698, 0.433], [10.532, 5.909, 1.205], [8.275, 3.253, 5.605], [0.95, 10.078, 4.091], [6.744, 10.27, 1.439], [3.985, 10.442, 9.446], [3.449, 2.96, 3.417], [5.906, 3.884, 6.632], [3.258, 1.152, 5.819], [9.171, 2.94, 1.933], [0.68, 5.261, 5.6], [6.524, 8.846, 10.216], [7.041, 8.986, 4.727], [1.422, 2.419, 0.699], [10.485, 7.621, 6.236], [2.557, 1.322, 8.307], [9.936, 9.294, 1.518], [0.534, 8.045, 9.846], [8.451, 0.593, 3.557], [0.696, 2.443, 4.647], [0.307, 0.575, 6.687], [10.859, 0.958, 9.638], [4.472, 7.56, 9.37], [1.844, 7.949, 5.216], [4.716, 5.209, 4.791], [5.807, 0.98, 6.015], [9.763, 7.962, 3.751], [4.168, 8.588, 4.165], [7.163, 4.924, 2.855], [1.484, 7.512, 2.765], [5.092, 1.213, 0.535], [10.243, 3.779, 10.561], [3.0, 0.491, 3.029], [10.808, 9.487, 7.958], [7.85, 5.064, 0.329], [2.532, 9.632, 7.054], [4.498, 4.636, 8.909], [1.812, 4.786, 9.441], [5.008, 6.184, 0.773], [2.063, 6.479, 0.497], [9.909, 5.15, 3.843], [8.165, 0.779, 6.999], [8.041, 8.253, 7.416], [8.858, 9.895, 9.327], [5.833, 0.035, 3.635], [1.418, 4.282, 2.516], [8.076, 3.114, 8.769], [0.038, 3.381, 7.183], [6.055, 2.683, 3.868], [2.702, 6.478, 7.244], [0.047, 0.917, 2.257], [4.314, 9.182, 1.656], [7.14, 7.827, 1.888], [10.126, 5.893, 8.433]]}}, "structure_relaxed_by_dft": {"cubic_cell_side_angstrom": 10.876, "positions_angstrom": {"Hf": [[9.773, 0.178, 8.048], [1.177, 4.739, 0.588], [9.491, 7.843, 8.782], [0.361, 6.328, 3.996], [5.126, 10.348, 0.009], [8.513, 7.59, 5.199], [3.682, 5.972, 10.308], [0.663, 9.196, 5.852], [4.284, 4.98, 7.035], [1.678, 2.437, 2.923], [10.264, 2.029, 0.462], [8.283, 9.607, 0.433], [3.63, 7.952, 6.016], [0.226, 7.838, 0.891], [2.464, 9.435, 2.684], [1.111, 5.116, 7.656], [6.669, 6.929, 0.033], [8.782, 4.767, 9.477], [6.909, 2.23, 7.397], [4.463, 1.456, 4.258], [10.075, 3.599, 5.43], [10.03, 10.629, 3.264], [7.378, 10.724, 5.14], [8.742, 5.182, 2.191], [1.615, 1.983, 6.69], [6.658, 4.392, 4.896], [6.26, 8.034, 8.052], [4.252, 0.2, 7.405], [5.789, 9.033, 2.851]], "La": [[1.644, 9.939, 9.406], [7.02, 1.899, 1.893], [3.623, 2.653, 9.925], [3.894, 5.296, 2.832]], "O": [[9.374, 9.766, 5.059], [2.654, 3.759, 7.02], [7.896, 5.789, 5.64], [5.193, 9.346, 6.893], [5.405, 1.435, 8.531], [7.61, 6.572, 8.977], [9.024, 7.691, 10.801], [1.531, 9.576, 0.913], [5.209, 6.839, 6.88], [3.375, 4.34, 0.686], [8.752, 0.712, 0.604], [10.512, 5.909, 1.275], [8.143, 3.064, 5.765], [0.951, 10.052, 4.017], [6.659, 10.392, 1.415], [3.952, 10.109, 9.304], [3.441, 3.071, 3.602], [5.773, 3.683, 6.683], [3.241, 1.107, 5.823], [8.952, 3.203, 1.601], [0.539, 5.149, 5.675], [6.596, 9.076, 10.027], [6.987, 8.797, 4.502], [1.401, 2.663, 0.842], [10.444, 7.487, 5.661], [2.552, 1.184, 8.314], [9.8, 9.311, 1.817], [0.452, 7.993, 9.772], [8.321, 0.785, 3.675], [0.704, 2.396, 4.757], [0.348, 0.412, 6.632], [10.784, 0.985, 9.579], [5.046, 7.247, 9.537], [1.899, 7.615, 5.102], [4.75, 5.274, 4.977], [5.785, 0.954, 5.998], [9.341, 6.923, 3.413], [4.084, 8.46, 3.937], [6.941, 5.043, 3.001], [1.27, 7.682, 2.707], [4.994, 1.388, 0.467], [10.35, 3.9, 10.389], [2.911, 0.628, 3.015], [10.658, 9.219, 7.72], [7.773, 5.223, 0.303], [2.548, 9.445, 6.871], [4.575, 4.611, 9.019], [1.908, 4.793, 9.508], [5.033, 6.249, 0.975], [2.062, 6.653, 0.46], [9.936, 4.516, 3.704], [8.119, 0.592, 6.998], [8.078, 8.313, 7.158], [8.953, 9.819, 9.394], [5.747, 10.869, 3.673], [1.528, 4.658, 2.74], [7.999, 3.117, 8.816], [0.063, 3.248, 7.309], [6.012, 2.701, 3.857], [2.713, 6.41, 7.313], [0.024, 1.263, 2.314], [4.217, 9.345, 1.47], [7.089, 7.979, 1.678], [10.156, 5.876, 8.372]]}}, "run_times": ["melt and quench on the learned potential PET-MAD-S 1.6 (with VASP's single points, to correct its pressure), 6 runs (97 to 102 atoms): 3,233 to 6,930 s each on 4 vCPUs (AMD EPYC, Intel Xeon).", "r²SCAN+rVV10 relaxation in VASP, 6 runs (97 to 102 atoms): 569 to 1,475 s each on 16 vCPUs (AMD EPYC).", "r²SCAN response to a field in VASP, 4 runs (97 to 102 atoms): 2,121 to 3,089 s each on 16 vCPUs (AMD EPYC, Intel Xeon).", "r²SCAN+rVV10 force constants in VASP, 4 runs (97 to 102 atoms): 677 to 1,576 s each on 16 vCPUs (AMD EPYC, Intel Xeon).", "r²SCAN+rVV10 elastic constants in VASP, 6 runs (97 to 102 atoms): 1,070 to 6,601 s each on 16 vCPUs (AMD EPYC, Intel Xeon).", "HSE06 levels in VASP, 4 runs (97 to 102 atoms): 211 to 389 s each on 16 vCPUs (AMD EPYC, Intel Xeon).", "r²SCAN optical spectrum in VASP, 4 runs (97 to 102 atoms): 599 to 1,432 s each on 16 vCPUs (AMD EPYC, Intel Xeon)."]}